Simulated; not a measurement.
{"series": "Core levels after a step on bare Ti(0001): HY dissociates at a bond to H", "what_changes": "the molecule HY", "about": "These values are gathered from the members' own records, and the series may have further members that aren't given here. A pair of members is compared in the methods that have both. The methods disagree on it if two put it in opposite orders, each by more than any stated margin, and it's otherwise too close to tell if one is within that margin. Signs are counted likewise. A percentage is null where the mean size is within the margin. Agreement between methods doesn't show that they're right.", "quantities": [{"quantity": "shift from the substrate's own line, of a surface atom that the species has changed, in eV", "methods_and_checks": ["Plane-wave PAW DFT in VASP 6.6.1, as the difference of total energies with and without a core hole, corrected on a surface for the hole's periodic images. Each functional takes the same structure, which r²SCAN+rVV10 in our DFT code relaxed, mostly from a learned potential's proposal. Each element's binding energies are tied to one measured line, so the functionals' agreement on their size shows little, and it's their changes between members that test them. The runs have a frozen core, and on our test molecules r²SCAN's 2p shifts of Al, Si, P and S were on average 6 to 7% larger than all-electron PySCF's, by up to 0.6 eV, and some metals' were off by as large a share or more. A small shift whose initial- and final-state parts nearly cancel can be off by a larger one. A member with unlike atoms of an element gives the sort that its note names. Unless the quantity names an element, that atom can be of another element from one member to the next, as the one that binds comes first. Outside metals each face has its own zero, its vacuum level, so a change of binding energy between faces includes that of their potentials, and spectra wouldn't show it as it stands. Members can differ in their site and coverage, and their own records have the known errors."], "members": [{"member": "H₂", "note": "2p3/2 of surface Ti bonded to 2 H and 9 Ti; its sort is unchecked against measurements", "r²SCAN": 0.11, "RPBE": 0.11}, {"member": "H₂O", "note": "2p3/2 of surface Ti bonded to 9 Ti, and to O of the species; its sort is unchecked against measurements", "r²SCAN": 0.08, "RPBE": 0.08, "PBEsol": 0.08}, {"member": "NH₃", "note": "2p3/2 of surface Ti bonded to H and 9 Ti, and to N of the species; its sort is unchecked against measurements", "r²SCAN": 0.12, "RPBE": 0.12, "PBEsol": 0.11}, {"member": "N₂H₄", "note": "2p3/2 of surface Ti bonded to H and 9 Ti, and to N of the species; its sort is unchecked against measurements", "r²SCAN": 0.11, "RPBE": 0.11, "PBEsol": 0.1}], "agreement": {"margin": 0.1, "all methods": {"on_each_member's_sign": {"agree": 2, "disagree": 0, "too_close_to_tell": 2}, "on_each_pair's_order": {"agree": 0, "disagree": 0, "too_close_to_tell": 6}}, "RPBE against r²SCAN": {"on_each_member's_sign": {"agree": 3, "disagree": 0, "too_close_to_tell": 1}, "on_each_pair's_order": {"agree": 0, "disagree": 0, "too_close_to_tell": 6}, "mean_difference": 0.0, "mean_absolute_difference_as_percent_of_the_mean_size": 0.0, "mean_absolute_difference_in_changes_between_members_as_percent_of_their_mean_size": null}, "PBEsol against r²SCAN": {"on_each_member's_sign": {"agree": 1, "disagree": 0, "too_close_to_tell": 2}, "on_each_pair's_order": {"agree": 0, "disagree": 0, "too_close_to_tell": 3}, "mean_difference": -0.00667, "mean_absolute_difference_as_percent_of_the_mean_size": 6.5, "mean_absolute_difference_in_changes_between_members_as_percent_of_their_mean_size": null}}}, {"quantity": "N 1s binding energy from the Fermi level, in eV", "methods_and_checks": ["Plane-wave PAW DFT in VASP 6.6.1, as the difference of total energies with and without a core hole, corrected on a surface for the hole's periodic images. Each functional takes the same structure, which r²SCAN+rVV10 in our DFT code relaxed, mostly from a learned potential's proposal. Each element's binding energies are tied to one measured line, so the functionals' agreement on their size shows little, and it's their changes between members that test them. The runs have a frozen core, and on our test molecules r²SCAN's 2p shifts of Al, Si, P and S were on average 6 to 7% larger than all-electron PySCF's, by up to 0.6 eV, and some metals' were off by as large a share or more. A small shift whose initial- and final-state parts nearly cancel can be off by a larger one. A member with unlike atoms of an element gives the sort that its note names. Unless the quantity names an element, that atom can be of another element from one member to the next, as the one that binds comes first. Outside metals each face has its own zero, its vacuum level, so a change of binding energy between faces includes that of their potentials, and spectra wouldn't show it as it stands. Members can differ in their site and coverage, and their own records have the known errors."], "members": [{"member": "NH₃", "note": "1s of N in NH2, bonded to 2 H, and to 3 Ti of the surface; its sort is unchecked against measurements", "r²SCAN": 398.49, "RPBE": 398.45, "PBEsol": 398.54}, {"member": "N₂H₄", "note": "1s of N in H3N2, bonded to H and N, and to 3 Ti of the surface; its sort is unchecked against measurements", "r²SCAN": 399.21, "RPBE": 399.16, "PBEsol": 399.3}], "agreement": {"margin": 0.1, "all methods": {"on_each_member's_sign": {"agree": 2, "disagree": 0}, "on_each_pair's_order": {"agree": 1, "disagree": 0}}, "RPBE against r²SCAN": {"on_each_member's_sign": {"agree": 2, "disagree": 0}, "on_each_pair's_order": {"agree": 1, "disagree": 0}, "mean_difference": -0.045, "mean_absolute_difference_as_percent_of_the_mean_size": 0.0, "mean_absolute_difference_in_changes_between_members_as_percent_of_their_mean_size": 1.4}, "PBEsol against r²SCAN": {"on_each_member's_sign": {"agree": 2, "disagree": 0}, "on_each_pair's_order": {"agree": 1, "disagree": 0}, "mean_difference": 0.07, "mean_absolute_difference_as_percent_of_the_mean_size": 0.0, "mean_absolute_difference_in_changes_between_members_as_percent_of_their_mean_size": 5.6}}}]}